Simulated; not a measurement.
{"formula": "Sn5SbSe4", "space_group": "I4/m", "property": "optical response and colour of a metal", "method": {"name": "r²SCAN+rVV10", "program": "dft", "known_error": "In our tests on 21 metals, its reflectance near 633 nm missed the measured one by 4 percentage points in the median, but by 19 to 28 in copper, TiN and AuAl₂, and in an earlier test by 38 in VN."}, "notes": ["The spectrum is that of independent particles, without local fields or spin–orbit coupling. The free electrons' damping isn't calculated, but taken as 0.1 eV. The transitions between bands are smeared by 0.1 eV, and their lifetimes, which would smooth peaks and dips, are left out.", "A reflectance is a flat surface's at normal incidence, and the colour is that of its mirror reflection in daylight. They and ε are means over polarisations. The film is free-standing and has that mean ε, and the sunlight is AM1.5G. The sphere is far smaller than the wavelength, and a value for a range is a mean over photon energy.", "The lowest plasmon is taken as the first energy at which ε₁ rises through zero with an ε₂ under 2, or under 5 if that zero is sharp. The strongest peak of energy loss can lie far higher. Over 8 eV ε₁ often grazes zero, so the plasmon can be many eV wide, and another zero could have counted. Its energy hasn't been tested against measurement."], "values": {"unscreened_plasma_energy_of_free_electrons_eV": 3.24, "least_unscreened_plasma_energy_over_polarisations_eV": 2.98, "polarisation_of_plasmon_and_onset": "along c", "lowest_plasmon_eV": 15.5, "interband_onset_eV": null, "reflectance_percent": {"450 nm": 65, "550 nm": 67, "633 nm": 63, "650 nm": 63}, "permittivity_at_633_nm": {"ε1": 5.5, "ε2": 43}, "interband_ε2": {"0.5 eV": 29, "0.75 eV": 22, "1 eV": 26, "1.25 eV": 32, "1.5 eV": 35, "2 eV": 43, "3 eV": 18, "5 eV": 3.7}, "colour_CIELAB": {"L*": 85, "a*": -3, "b*": 1, "C*": 3}, "sunlight_absorbed_by_an_opaque_piece_percent": 39, "daylight_through_a_10_nm_film_percent": 10, "width_of_hyperbolic_range_eV": 0.0, "absorption_of_a_small_sphere_in_water_um2_per_um3": {"400 to 700 nm": 9.2, "700 to 1350 nm": 2.7}, "mean_interband_ε2_from_800_to_2500_nm": 28}, "structure": {"cell": {"a": 9.545, "c": 5.957}, "sites": [["Sn", "2a", 0, 0, 0], ["Sn", "8h", 0.1996, 0.3945, 0], ["Sb", "2b", 0, 0, 0.5], ["Se", "8h", 0.1059, 0.7059, 0]], "relaxed_in": "r²SCAN+rVV10", "starting_structure": "a calculated one from the Alexandria database"}, "ground_state": {"method": "r²SCAN+rVV10", "program": "dft", "energy_above_hull_meV_per_atom": 57, "magnetic_order": "none"}, "notes_on_the_results": {"notes": ["The free electrons' plasma energy is 3.24 eV (3.0 across c and 3.7 along c). The plasmon is given for light polarised along c, where the crystal conducts best. That polarisation's ε₁ first rises through zero at 0.66 eV, but with an ε₂ of 33 that is too damped to count as a plasmon. The lowest zero that is sharp, or has little loss, is the plasmon at 15.50 eV.", "Up to 8 eV, the mean ε₂ of the transitions between bands has local peaks of 43 at 1.9 eV and 4.6 at 7.2 eV. For light polarised along c, the ε₂ of the transitions between bands is already over 1 at 0.3 eV, the lowest energy that is looked at, so no onset is given. A clear window, in which it stays under 1 just above the plasmon, is looked for only where the plasmon lies under 5 eV.", "At 633 nm, depending on the polarisation, it reflects 66% across c and 57% along c, a contrast of 8 points by the unrounded values.", "The absorption of a small sphere of it in water has no strong, clear peak between 0.5 and 5 eV, but rises to 137 μm² per μm³ by 5 eV. The sphere's plasmon needs ε₁ near −3.5 and a small ε₂.", "From 0.42 eV to 0.65 eV, ε₁ is negative for one polarisation and positive for another, and that is the widest of several such stretches. But to count as hyperbolic it has to be larger in size than ε₂ in both, and no such range is 0.05 eV wide. Within that stretch it comes nearest at 0.50 eV, where ε is 9.2 + 31i across c and −14 + 50i along c."]}, "run_times": {"this_property": ["r²SCAN+rVV10 single point with independent-particle optics (10 atoms, 256 k-points, 128-point k-mesh for the optics, 150 bands, k·p interpolation between the k-points): 72 s on 16 vCPUs (Intel Xeon)."]}}